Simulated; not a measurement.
{"series": "Wet etching by HF, with 1 further water molecule: Si–NHSiH₃, with OH or F on the centre", "what_changes": "the number of F groups on the centre", "about": "These values are gathered from the members' own records, and the series may have further members that aren't given here. A pair of members is compared in the methods that have both. The methods disagree on it if two put it in opposite orders, each by more than any stated margin, and it's otherwise too close to tell if one is within that margin. Signs are counted likewise. A percentage is null where the mean size is within the margin. Agreement between methods doesn't show that they're right.", "quantities": [{"quantity": "the free-energy barrier at 25 °C, in kJ/mol, as the largest rise from the separate reactants, their complex or an intermediate", "methods_and_checks": ["Each cluster is a free molecule, whose name gives the bond that breaks after a dash, or as atoms 1 and 2 of its SMILES, and one step's rate isn't a film's etch rate. The functionals' values are def2-TZVPD single points by PySCF 2.15.1, in SMD water unless another continuum is named, on B3LYP-D4's structures, which a learned potential proposed, and with B3LYP-D4's vibrations. Any CCSD(T) is Psi4 1.11's DLPNO, with MP2's correction to the basis limit and ωB97M-V's solvation. The separate reactants are the cluster alone, and the etchant with its waters, each at 1 mol/L but for water, which is pure. Every method's barrier is along the path whose top is the lowest found by ωB97M-V, though it may start from a minimum beside that path, and every method's highest free energy is on that same path, which needn't be the lowest by the other methods. These calculations missed their check against measurements. ωB97M-V's barriers are 13 kJ/mol (17%) off on average for molecules in water, and order 49 of 53 clearly different pairs rightly, but its differences are about as far off as the measured ones are large. Against films' etch rates it's 27 kJ/mol (30%) off for Si, Ge and their compounds, and 44 (54%) too low for metals' oxides. It orders only 24 of 35 clear pairs of films rightly, and wrongly makes nitride faster than silica in dilute HF, and Ge slower than Si in H₂O₂."], "members": [{"member": "Si(OH)₃–NHSiH₃", "note": "Associative.", "ωB97M-V": 61.7, "PBE0-D3(BJ)": 63.7, "r²SCAN-D4": 55.7, "LC-ωPBE-D3(BJ)": 63.3, "CCSD(T)": 70.2, "ωB97M-V in C-PCM": 65.5}, {"member": "SiF₃–NHSiH₃", "note": "Associative. Its record lists a doubt.", "ωB97M-V": 50.6, "PBE0-D3(BJ)": 52.3, "r²SCAN-D4": 48.6, "LC-ωPBE-D3(BJ)": 56.0, "CCSD(T)": 56.3, "ωB97M-V in C-PCM": 64.5}], "agreement": {"margin": 4.0, "all methods": {"on_each_member's_sign": {"agree": 2, "disagree": 0}, "on_each_pair's_order": {"agree": 0, "disagree": 0, "too_close_to_tell": 1}}, "PBE0-D3(BJ) against ωB97M-V": {"on_each_member's_sign": {"agree": 2, "disagree": 0}, "on_each_pair's_order": {"agree": 1, "disagree": 0}, "mean_difference": 1.85, "mean_absolute_difference_as_percent_of_the_mean_size": 3.3, "mean_absolute_difference_in_changes_between_members_as_percent_of_their_mean_size": 2.7}, "r²SCAN-D4 against ωB97M-V": {"on_each_member's_sign": {"agree": 2, "disagree": 0}, "on_each_pair's_order": {"agree": 1, "disagree": 0}, "mean_difference": -4.0, "mean_absolute_difference_as_percent_of_the_mean_size": 7.1, "mean_absolute_difference_in_changes_between_members_as_percent_of_their_mean_size": 36.0}, "LC-ωPBE-D3(BJ) against ωB97M-V": {"on_each_member's_sign": {"agree": 2, "disagree": 0}, "on_each_pair's_order": {"agree": 1, "disagree": 0}, "mean_difference": 3.5, "mean_absolute_difference_as_percent_of_the_mean_size": 6.2, "mean_absolute_difference_in_changes_between_members_as_percent_of_their_mean_size": 34.2}, "CCSD(T) against ωB97M-V": {"on_each_member's_sign": {"agree": 2, "disagree": 0}, "on_each_pair's_order": {"agree": 1, "disagree": 0}, "mean_difference": 7.1, "mean_absolute_difference_as_percent_of_the_mean_size": 12.6, "mean_absolute_difference_in_changes_between_members_as_percent_of_their_mean_size": 25.2}, "ωB97M-V in C-PCM against ωB97M-V": {"on_each_member's_sign": {"agree": 2, "disagree": 0}, "on_each_pair's_order": {"agree": 0, "disagree": 0, "too_close_to_tell": 1}, "mean_difference": 8.85, "mean_absolute_difference_as_percent_of_the_mean_size": 15.8, "mean_absolute_difference_in_changes_between_members_as_percent_of_their_mean_size": 91.0}}}, {"quantity": "the path's highest free energy above the separate reactants at 25 °C, in kJ/mol", "methods_and_checks": ["Each cluster is a free molecule, whose name gives the bond that breaks after a dash, or as atoms 1 and 2 of its SMILES, and one step's rate isn't a film's etch rate. The functionals' values are def2-TZVPD single points by PySCF 2.15.1, in SMD water unless another continuum is named, on B3LYP-D4's structures, which a learned potential proposed, and with B3LYP-D4's vibrations. Any CCSD(T) is Psi4 1.11's DLPNO, with MP2's correction to the basis limit and ωB97M-V's solvation. The separate reactants are the cluster alone, and the etchant with its waters, each at 1 mol/L but for water, which is pure. Every method's barrier is along the path whose top is the lowest found by ωB97M-V, though it may start from a minimum beside that path, and every method's highest free energy is on that same path, which needn't be the lowest by the other methods. These calculations missed their check against measurements. ωB97M-V's barriers are 13 kJ/mol (17%) off on average for molecules in water, and order 49 of 53 clearly different pairs rightly, but its differences are about as far off as the measured ones are large. Against films' etch rates it's 27 kJ/mol (30%) off for Si, Ge and their compounds, and 44 (54%) too low for metals' oxides. It orders only 24 of 35 clear pairs of films rightly, and wrongly makes nitride faster than silica in dilute HF, and Ge slower than Si in H₂O₂."], "members": [{"member": "Si(OH)₃–NHSiH₃", "ωB97M-V": 61.7, "PBE0-D3(BJ)": 63.7, "r²SCAN-D4": 55.7, "LC-ωPBE-D3(BJ)": 63.3, "CCSD(T)": 70.2, "ωB97M-V in C-PCM": 65.5}, {"member": "SiF₃–NHSiH₃", "ωB97M-V": 46.5, "PBE0-D3(BJ)": 52.3, "r²SCAN-D4": 41.8, "LC-ωPBE-D3(BJ)": 50.8, "CCSD(T)": 56.3, "ωB97M-V in C-PCM": 64.5}], "agreement": {"margin": 4.0, "all methods": {"on_each_member's_sign": {"agree": 2, "disagree": 0}, "on_each_pair's_order": {"agree": 0, "disagree": 0, "too_close_to_tell": 1}}, "PBE0-D3(BJ) against ωB97M-V": {"on_each_member's_sign": {"agree": 2, "disagree": 0}, "on_each_pair's_order": {"agree": 1, "disagree": 0}, "mean_difference": 3.9, "mean_absolute_difference_as_percent_of_the_mean_size": 7.2, "mean_absolute_difference_in_changes_between_members_as_percent_of_their_mean_size": 25.0}, "r²SCAN-D4 against ωB97M-V": {"on_each_member's_sign": {"agree": 2, "disagree": 0}, "on_each_pair's_order": {"agree": 1, "disagree": 0}, "mean_difference": -5.35, "mean_absolute_difference_as_percent_of_the_mean_size": 9.9, "mean_absolute_difference_in_changes_between_members_as_percent_of_their_mean_size": 8.6}, "LC-ωPBE-D3(BJ) against ωB97M-V": {"on_each_member's_sign": {"agree": 2, "disagree": 0}, "on_each_pair's_order": {"agree": 1, "disagree": 0}, "mean_difference": 2.95, "mean_absolute_difference_as_percent_of_the_mean_size": 5.5, "mean_absolute_difference_in_changes_between_members_as_percent_of_their_mean_size": 17.8}, "CCSD(T) against ωB97M-V": {"on_each_member's_sign": {"agree": 2, "disagree": 0}, "on_each_pair's_order": {"agree": 1, "disagree": 0}, "mean_difference": 9.15, "mean_absolute_difference_as_percent_of_the_mean_size": 16.9, "mean_absolute_difference_in_changes_between_members_as_percent_of_their_mean_size": 8.6}, "ωB97M-V in C-PCM against ωB97M-V": {"on_each_member's_sign": {"agree": 2, "disagree": 0}, "on_each_pair's_order": {"agree": 0, "disagree": 0, "too_close_to_tell": 1}, "mean_difference": 10.9, "mean_absolute_difference_as_percent_of_the_mean_size": 20.1, "mean_absolute_difference_in_changes_between_members_as_percent_of_their_mean_size": 93.4}}}, {"quantity": "the free energy of the whole reaction with the neutral reagent, between separate molecules with no explicit water at 25 °C, in kJ/mol", "methods_and_checks": ["Each cluster is a free molecule, whose name gives the bond that breaks after a dash, or as atoms 1 and 2 of its SMILES, and one step's rate isn't a film's etch rate. The functionals' values are def2-TZVPD single points by PySCF 2.15.1, in SMD water unless another continuum is named, on B3LYP-D4's structures, which a learned potential proposed, and with B3LYP-D4's vibrations. Any CCSD(T) is Psi4 1.11's DLPNO, with MP2's correction to the basis limit and ωB97M-V's solvation. The separate reactants are the cluster alone, and the etchant with its waters, each at 1 mol/L but for water, which is pure.", "Against eight measured equilibria, ωB97M-V's net reactions are 28 kJ/mol (109%) too favourable for the four in which HF replaces a borate's OH, and 6 (47%) off on average for the rest.", "Against the NBS tables (Wagman et al., J. Phys. Chem. Ref. Data 11, Suppl. 2, 1982), ωB97M-V in SMD hydrates a lone HF 14 kJ/mol (43%) too weakly, and a water 4 kJ/mol (16%) too strongly, which by itself makes the side with HF too high."], "members": [{"member": "Si(OH)₃–NHSiH₃", "ωB97M-V": -71.6, "PBE0-D3(BJ)": -68.0, "r²SCAN-D4": -76.7, "LC-ωPBE-D3(BJ)": -66.6, "CCSD(T)": -71.5, "ωB97M-V in C-PCM": -73.3}, {"member": "SiF₃–NHSiH₃", "ωB97M-V": -42.2, "PBE0-D3(BJ)": -39.2, "r²SCAN-D4": -49.1, "LC-ωPBE-D3(BJ)": -36.0, "CCSD(T)": -45.0, "ωB97M-V in C-PCM": -45.2}], "agreement": {"margin": 4.0, "all methods": {"on_each_member's_sign": {"agree": 2, "disagree": 0}, "on_each_pair's_order": {"agree": 1, "disagree": 0}}, "PBE0-D3(BJ) against ωB97M-V": {"on_each_member's_sign": {"agree": 2, "disagree": 0}, "on_each_pair's_order": {"agree": 1, "disagree": 0}, "mean_difference": 3.3, "mean_absolute_difference_as_percent_of_the_mean_size": 5.8, "mean_absolute_difference_in_changes_between_members_as_percent_of_their_mean_size": 2.0}, "r²SCAN-D4 against ωB97M-V": {"on_each_member's_sign": {"agree": 2, "disagree": 0}, "on_each_pair's_order": {"agree": 1, "disagree": 0}, "mean_difference": -6.0, "mean_absolute_difference_as_percent_of_the_mean_size": 10.5, "mean_absolute_difference_in_changes_between_members_as_percent_of_their_mean_size": 6.1}, "LC-ωPBE-D3(BJ) against ωB97M-V": {"on_each_member's_sign": {"agree": 2, "disagree": 0}, "on_each_pair's_order": {"agree": 1, "disagree": 0}, "mean_difference": 5.6, "mean_absolute_difference_as_percent_of_the_mean_size": 9.8, "mean_absolute_difference_in_changes_between_members_as_percent_of_their_mean_size": 4.1}, "CCSD(T) against ωB97M-V": {"on_each_member's_sign": {"agree": 2, "disagree": 0}, "on_each_pair's_order": {"agree": 1, "disagree": 0}, "mean_difference": -1.35, "mean_absolute_difference_as_percent_of_the_mean_size": 2.5, "mean_absolute_difference_in_changes_between_members_as_percent_of_their_mean_size": 9.9}, "ωB97M-V in C-PCM against ωB97M-V": {"on_each_member's_sign": {"agree": 2, "disagree": 0}, "on_each_pair's_order": {"agree": 1, "disagree": 0}, "mean_difference": -2.35, "mean_absolute_difference_as_percent_of_the_mean_size": 4.1, "mean_absolute_difference_in_changes_between_members_as_percent_of_their_mean_size": 4.4}}}]}